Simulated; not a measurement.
{"formula": "Rb2Zn(SO4)2·6H2O", "space_group": "P2_1/c", "property": "band gap", "method": {"name": "HSE06, without phonons or spin–orbit coupling, but for the values that name the coupling", "program": "dft"}, "values": {"band_gap_eV": 6.85, "gap_type": "direct", "valence_top_at": "Γ", "conduction_bottom_at": "Γ", "least_direct_gap_eV": 6.85, "band_gap_with_spin_orbit_eV": 6.84}, "structure": {"cell": {"a": 6.25, "b": 12.374, "c": 9.124, "beta": 105.74}, "sites": [["Rb", "4e", 0.3481, 0.151, 0.6313], ["Zn", "2a", 0, 0, 0], ["H", "4e", 0.0101, 0.6871, 0.6492], ["H", "4e", 0.0741, 0.5977, 0.7752], ["H", "4e", 0.0887, 0.1269, 0.245], ["H", "4e", 0.3187, 0.0939, 0.2143], ["H", "4e", 0.3211, 0.6428, 0.5266], ["H", "4e", 0.338, 0.559, 0.4028], ["S", "4e", 0.2705, 0.6377, 0.0968], ["O", "4e", 0.0236, 0.1126, 0.8273], ["O", "4e", 0.0571, 0.6752, 0.1221], ["O", "4e", 0.1637, 0.1144, 0.1652], ["O", "4e", 0.2286, 0.5719, 0.9568], ["O", "4e", 0.2987, 0.5658, 0.4994], ["O", "4e", 0.3932, 0.5703, 0.2278], ["O", "4e", 0.4105, 0.7325, 0.0855]], "relaxed_in": "r²SCAN", "starting_structure": "a measured one from the Crystallography Open Database"}, "ground_state": {"method": "r²SCAN", "program": "dft", "energy_above_hull_meV_per_atom": 0, "band_gap_eV": 5.61, "magnetic_order": "none"}, "notes_on_the_results": {"notes": ["The gap with spin–orbit coupling is HSE06's, less the 0.01 eV that the coupling takes from the gap in r²SCAN on this structure."], "on_the_method": {"known_error": "In our tests on 19 crystals other than halides to which it gave over 6 eV, HSE06 missed the measured gap, mostly an edge of absorption, by 0.65 eV on average, and was usually too narrow."}}, "run_times": {"this_property": ["HSE06 single point with band energies (62 atoms, 12 k-points, bands at 6 k-points): 34 s on 32 vCPUs (AMD EPYC).", "r²SCAN+SOC single point with band energies (62 atoms, 12 k-points, with a search for the band edges over many further k-points): 40 s on 16 vCPUs (AMD EPYC).", "Together these used 29 vCPU-minutes.", "Of these, the runs added for a study of the band edges with spin–orbit coupling (methods run: r²SCAN+SOC) used 11 vCPU-minutes.", "A calculation may also rest on runs that weren't added for it."]}}